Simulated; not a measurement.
{"formula": "Ba2Mn2As2O", "space_group": "C2/m", "property": "magnetic ground state among collinear orders", "method": {"name": "r²SCAN", "program": "dft", "known_error": "On insulators without a U in our tests, it told rightly whether a magnet has a net moment or is an antiferromagnet in 124 of 135, missed measured ordered moments by 0.4 μB on average, and gave an order to 9 of 22 that really have none."}, "notes": ["The moments are spins alone, and a site's is that within a sphere whose radius is about 0.4 of its atom's shortest bond."], "caution": "Some of these results are doubtful; see the notes after them.", "values": {"magnetic_order": "antiferromagnetic", "kind_of_order_is_decided_in_this_method": true, "net_moment_μB_per_formula_unit": 0.0, "site_moments_μB": {"Mn": [3.62, -3.62]}, "list_of_orders": [{"order": "the ground state's order (spins opposed in all of the Mn–Mn pairs at 3.20 Å, all at 4.08 Å, all at 6.10 Å and all at 6.89 Å)", "energy_meV_per_magnetic_atom": -257}, {"order": "spins opposed in all of the Mn–Mn pairs at 3.20 Å, all at 4.08 Å, none at 6.10 Å and none at 6.89 Å", "energy_meV_per_magnetic_atom": -246}, {"order": "spins opposed in half of the Mn–Mn pairs at 3.20 Å, all at 4.08 Å, half at 6.10 Å and all at 6.89 Å", "energy_meV_per_magnetic_atom": -217}, {"order": "spins opposed in half of the Mn–Mn pairs at 3.20 Å, all at 4.08 Å, half at 6.10 Å and none at 6.89 Å", "energy_meV_per_magnetic_atom": -213}, {"order": "parallel spins", "energy_meV_per_magnetic_atom": 0}]}, "structure": {"cell": {"a": 12.037, "b": 4.199, "c": 7.53, "beta": 121.79}, "sites": [["Ba", "4i", 0.4509, 0, 0.7035], ["Mn", "4i", 0.1865, 0, 0.0678], ["As", "4i", 0.1895, 0, 0.7304], ["O", "2a", 0, 0, 0]], "relaxed_in": "r²SCAN", "starting_structure": "a calculated one from the Materials Project"}, "ground_state": {"method": "r²SCAN", "program": "dft", "energy_above_hull_meV_per_atom": 0}, "notes_on_the_results": {"notes": ["By their coarse meshes of k-points, the list's energies can be several meV off.", "Spins are opposed in all of the Mn–Mn pairs at 3.07 Å and in all at 4.05 Å. The spins form alternating (1 0 −1) layers, 1.8 to 2.0 Å apart. The pairs that O bridges at over 140° are Mn–O–Mn at 4.05 Å (180°), all opposed.", "This is the lowest state found from 12 collinear starts. The list's distances and energies, per Mn, are from rougher runs with fewer k-points, on the structure relaxed from parallel spins. With the two compared states relaxed and with the full k-points, this state lies 292 meV per Mn below parallel spins. The list leaves out further states, from −212 up.", "Without a U, the gap in r²SCAN of a compound with moments on an open d shell can be several times too narrow."]}}